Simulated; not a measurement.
{"formula": "Sr2ZnGe2O7", "space_group": "P-42_1m", "property": "lattice thermal conductivity", "of": {"temperature_K": 600}, "method": {"name": "the phonons' Boltzmann equation with three-phonon, four-phonon and isotope scattering, and wave-like tunnelling between branches, on forces from r²SCAN", "program": "The DFT code, phono3py 4.13 and FourPhonon 1.3, with our own scripts for the force constants", "known_error": "In our tests near 300 K, some in PBEsol, crystals that were too anharmonic for this method or had imaginary modes came out at 0.3 to 4 times the measured value."}, "notes": ["An element's sites are numbered in the order in which the structure lists them.", "Wavevectors q are in the reciprocal axes of the conventional cell.", "The remaining notes are on the crystal's structure and ground state.", "The gap in r²SCAN is typically 20 to 30% too narrow, by our tests."], "caution": "Some of these results are doubtful; see the notes after them.", "structure": {"cell": {"a": 8.153, "c": 5.33}, "sites": [["Sr", "4e", 0.1651, 0.6651, 0.4932], ["Zn", "2a", 0, 0, 0], ["Ge", "4e", 0.3569, 0.8569, 0.0474], ["O", "2c", 0, 0.5, 0.8199], ["O", "4e", 0.3616, 0.8616, 0.7245], ["O", "8f", 0.082, 0.1787, 0.7931]], "relaxed_in": "r²SCAN", "starting_structure": "a measured one from the Crystallography Open Database"}, "values": {"conductivity_W_per_m_K": null}, "ground_state": {"method": "r²SCAN", "program": "dft", "energy_above_hull_meV_per_atom": 0, "magnetic_order": "none"}, "notes_on_the_results": {"notes": ["The conductivity isn't settled, since at 600 K the calculated widths of its phonons are on average 15.2% of their frequencies, counting none as over 100%, and we trust this perturbation theory only up to 8%. Without four-phonon scattering, whose calculated rates are unsure once they are so high, the mean width would be 9.6%. The fitted force constants give no imaginary phonon.", "The solution itself came to 0.92 W/(m K), as a mean over directions. That and the figures below may be far off, and count as no values. In our tests, crystals that were too anharmonic mostly came out at 0.4 to 0.9 times their measured conductivities, but CuI at 4 times. The force constants were fitted to the forces in 58 randomly displaced supercells, with Born charges found by perturbation theory with r²SCAN.", "By direction, the solution came to 1.00 W/(m K) in the plane of a and b, and 0.77 along c.", "The heat capacity is 2.59 MJ/(m³ K). In displacements as large as classical thermal motion's, the cubic forces are 23% of the harmonic ones. The strongest bonds set that figure, which says little of a loosely held atom. Over all the modes, most of which carry little heat, the phonons' widths are on average 15.2% of their frequencies, and would be 9.6% without four-phonon scattering. Four-phonon collisions make 35% of the scattering of those that carry the heat.", "Half of the heat is carried by phonons below 43 cm⁻¹, and nine tenths below 522, in a spectrum that reaches 861 and whose widest gap runs from 555 to 707. Half is carried by free paths of over 4.6 nm, in modes that hold 0.33% of the heat capacity. Half is carried by phonons that are faster than 2.7 km/s, and half by those that live longer than 1.8 ps. These medians follow whichever modes still carry the heat, so more scattering can raise them.", "By frequency, in steps of 100 cm⁻¹ from zero, the shares of the heat are 67, 11, 4, 7, 2, 1, 0 and 6%, with 3% above 800. By branch, counted from the lowest at each wavevector, the first 6 carry 9, 32, 17, 2, 1 and 2%, and the other 66 together 36%.", "These are the 8 modes with the largest shares of the heat on this mesh of 225 wavevectors, each with its number of equivalent wavevectors, its frequency, speed and lifetime, and their joint share: branch 2 at q = (1/5, 0, 0), ×4, 26 cm⁻¹, 3.1 km/s, 13 ps, 14.6%; branch 3 at q = (0, 0, 1/9), ×2, 38 cm⁻¹, 5.4 km/s, 5.4 ps, 7.2%; branch 2 at q = (1/5, 0, 1/9), ×8, 32 cm⁻¹, 2.9 km/s, 4.7 ps, 7.2%; branch 3 at q = (1/5, 0, 0), ×4, 43 cm⁻¹, 4.6 km/s, 2.7 ps, 6.7%; branch 1 at q = (1/5, 0, 1/9), ×8, 31 cm⁻¹, 2.7 km/s, 3.1 ps, 4.3%; branch 2 at q = (1/5, 1/5, 1/9), ×8, 39 cm⁻¹, 2.7 km/s, 3.1 ps, 3.9%; branch 2 at q = (1/5, 1/5, 0), ×4, 31 cm⁻¹, 2.4 km/s, 3.5 ps, 2.0%; branch 2 at q = (1/5, 1/5, 2/9), ×8, 53 cm⁻¹, 2.5 km/s, 2.3 ps, 2.0%. The modes nearest Γ also stand for the longer waves that the mesh misses, so their shares, and those of the lowest frequencies, depend on the mesh. The four-phonon rates are sampled at random, so the lifetime and share of a mode that is scattered mostly that way can be far off.", "It would be 25% higher without four-phonon scattering, the same with one isotope of each element, and the same by relaxation times, which treat every collision as resisting the flow. Tunnelling between modes gives 62% of it, or 0.57 W/(m K), which is left out of the shares of the heat above. Our own correction for the longest sound waves, which phono3py's mesh samples poorly, gives 7% of the conductivity. In grains of 100 nm, whose walls scatter every phonon, it is 0.88 W/(m K), or 96% as much. Of the heat in those grains, tunnelling aside, half is carried below 53 cm⁻¹ and nine tenths below 717, and the lowest three branches carry 53%. With the bulk crystal's tunnelling, the conductivity within such a grain is 0.96 W/(m K) along a, 0.96 along b and 0.74 along c. Tunnelling isn't calculated again for the mean values without four-phonon scattering, with one isotope of each element and in grains, but is held at 0.57 W/(m K).", "By the fitted force constants, the lowest optical mode at Γ is 62 cm⁻¹, moving the atoms mostly perpendicular to c, with 87% of its kinetic energy on Sr; and the lowest mode of the waves that double the cell, at X, is 41 cm⁻¹, with 40% of its kinetic energy on Sr, 33% on O (21% on O3) and 18% on Ge.", "At 600 K its phonons are strongly damped. Heat then also shifts their frequencies, which is left out, and can change the value by a third or more.", "A separate calculation of its harmonic spectrum, by frozen waves, found no imaginary mode at its own wavevectors."]}, "run_times": {"this_property": ["Drawing of randomly displaced supercells: 3 s on 4 vCPUs (AMD EPYC).", "r²SCAN single point, 62 runs: from 10 s (72 atoms, 4 k-points) to 62 s (120 atoms, 2×2×2 k-mesh) on 16 vCPUs (AMD EPYC), summing to 18 min.", "r²SCAN DFPT permittivity and Born charges with their ground state (24 atoms, 24 k-points, further k-points of its own for the field's response): 14 s on 16 vCPUs (AMD EPYC).", "phono3py and FourPhonon, phonon Boltzmann transport with three-phonon scattering and randomly sampled four-phonon processes, after a fit of force constants to given forces (24 atoms, 225 three-phonon q-points): 3.4 min on 16 vCPUs (AMD EPYC).", "Together these used 5.8 vCPU-hours."]}}